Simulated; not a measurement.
{"formula": "Pb5O4(SO4)", "space_group": "P2_1/c", "property": "point defect", "of": {"defect": "interstitial Cu"}, "method": {"name": "r²SCAN supercell at one k-point, searched from several starting structures in PBEsol, relaxed in VASP, given its energies by single points in our DFT code, corrected for its size, and set against HSE06's band edges", "program": "VASP 6.6.1 for the supercells' structures, with our DFT code for their energies, our DFT code for the band edges and the permittivity, and pydefect 0.10.1 for the correction", "known_error": "Twenty-nine levels of Ti to Cu, nearly all in tetrahedral semiconductors, were 0.2 eV from measured ones on average, but both in gaps of over 3.5 eV were 0.8 too high; formation energies were 0.5 eV off for Schottky and Frenkel pairs, nearly all in halides, and a like calculation of neutral oxygen vacancies was 0.8 eV off. All those tests but the oxygen vacancies' had VASP's energies for the supercells, and not our DFT code's. The cells weren't relaxed again in our DFT code, which would usually change the energies only slightly. A capture's relaxation and emission peak are more sensitive to that."}, "notes": ["Charges from +3 to −1 were calculated, in a supercell of 112 atoms whose images lie 13.6 Å apart. There, at one mean-value k-point, away from Γ, VASP relaxed 15 defect structures with PBEsol, and then, with r²SCAN, the best at each charge that the defect held. A relaxation stops, often at its first step in the second functional, once it is predicted to gain under 4 meV more in the first or 8 meV in the second, and that gain is counted. One that runs out of steps may have up to 50 meV left. The size correction (after Kumagai and Oba) uses a static permittivity of 14 to 22 by axis.", "Each charge's spin was chosen at a k-point that splits degenerate levels, and in PBEsol unless another came close there, so a higher one may be the true one. Only its likeliest places were calculated, so a lower one may have been missed. Only the nearest neighbours are listed, so longer bonds may be left out. In such a compound of Pb, HSE06's gap may be too wide as well as too narrow, and the levels' depths err with it. The edges' error also passes into the formation energies of charged states, and of those with a shallow or localised carrier.", "The remaining notes are on the crystal's structure and ground state.", "The gap in r²SCAN is typically 20 to 30% too narrow, by our tests.", "With spin–orbit coupling a gap in r²SCAN is usually too narrow, so it needn't be nearer the real one than the gap without."], "caution": "The crystal's structure or ground state is in some doubt; see the notes after the results.", "values": {"host_band_gap_eV": 3.45, "stable_charges": null, "transition_levels": [{"charges": "+2/+1", "above_valence_band_eV": 0.84, "below_conduction_band_eV": 2.6}, {"charges": "+1/0", "above_valence_band_eV": null, "below_conduction_band_eV": null}, {"charges": "0/-1", "above_valence_band_eV": null, "below_conduction_band_eV": null}], "formation_energy_with_fermi_level_at_valence_band_top_eV": {"+2": -1.2, "+1": -0.36, "0": null, "-1": 5.32}, "formation_energy_with_fermi_level_in_mid_gap_eV": null, "growth_for_these_energies": {"favours_the_defect": "most", "chemical_potentials_from_elements_at_0_K_eV": {"Cu": 0.0}, "in_equilibrium_with": ["elemental Cu"]}, "unpaired_electrons": {"+2": 1, "+1": 0, "0": 1, "-1": 0}, "capture_of_a_carrier": {"charge_before": 2, "captures": "electron", "zero_phonon_line_eV": 2.6, "relaxation_energy_eV": 1.47, "mean_phonon_energy_meV": 38, "huang_rhys_factor": null, "classical_barrier_to_nonradiative_capture_eV": 0.22, "emission_peak_if_radiative_eV": 1.13, "emission_width_at_300_K_eV": 0.7}}, "structure": {"cell": {"a": 7.324, "b": 11.988, "c": 11.62, "beta": 91.23}, "sites": [["Pb", "4e", 0.1039, 0.2382, 0.3824], ["Pb", "4e", 0.1226, 0.5901, 0.8925], ["Pb", "4e", 0.1363, 0.5856, 0.3804], ["Pb", "4e", 0.3764, 0.7484, 0.6184], ["Pb", "4e", 0.3772, 0.0618, 0.6156], ["S", "4e", 0.3579, 0.0988, 0.1527], ["O", "4e", 0.1331, 0.7325, 0.4929], ["O", "4e", 0.1319, 0.0841, 0.4902], ["O", "4e", 0.1422, 0.668, 0.2107], ["O", "4e", 0.2025, 0.1757, 0.1259], ["O", "4e", 0.3244, -0.0104, 0.0993], ["O", "4e", 0.3741, 0.0863, 0.2808], ["O", "4e", 0.3904, 0.5946, 0.005], ["O", "4e", 0.4709, 0.6514, 0.3887]], "relaxed_in": "r²SCAN", "starting_structure": "a measured one from the Crystallography Open Database"}, "ground_state": {"method": "r²SCAN", "program": "our DFT code", "energy_above_hull_meV_per_atom": 0, "magnetic_order": "none"}, "notes_on_the_results": {"notes": ["Aligned by the mean electrostatic potential, HSE06's valence-band top lies 0.39 eV below r²SCAN's, and its conduction-band bottom 0.16 eV above r²SCAN's, whose gap is 2.89 eV with the supercell's settings. These values leave out spin–orbit coupling, which narrows the ground state's gap by 0.13 eV. Unless it is said below, a deep level stays put while those edges move, so its depth changes by that edge's shift.", "The formation energies and levels are from single points in our DFT code with r²SCAN, at the same k-point, on the structures that VASP relaxed: the perfect cell's and the defect's at charges of +3, +2, +1, 0 and −1, and also as the trapped electron distorts it. The elements' energies are our DFT code's too, as the chemical potentials are. The structures, the spins, the orbitals that decide which states count and the relaxation that follows a capture are VASP's. So are r²SCAN's own gap and band edges above, and the energy by which the perfect crystal traps a carrier, which therefore compares only roughly with the energies here.", "The charges' crossing (+1/−1) lies 2.84 eV above the valence-band top.", "At a charge of +1, it has 2 O at 1.83 to 1.86 Å, and one O atom has moved 1.1 Å away from it. At a charge of +2, with one unpaired electron and 58% of the atoms' spin on one Cu, it has 4 O at 1.92 to 2.08 Å, and one Pb atom has moved 1.0 Å away from it. At a charge of +3, with two unpaired electrons and 46% of the atoms' spin on one Cu and one O, it has 4 O at 1.92 to 2.07 Å, and one O atom has moved 1.0 Å off its site. At a charge of −1, it has 2 O at 2.05 to 2.33 Å, and 2 O atoms have moved 1.0 Å off their sites. At a charge of 0 the defect has the localised electron. 34% of its orbital is on one Pb, with 26% on one Cu and 8% on one O nearby. The Pb's 4 bonds to O, of 2.23 to 2.61 Å, lengthen by between 0.03 and 0.92 Å. At one Cu, the angle between its two bonds closes from 178° to 164°.", "At a charge of +2 the defect can capture an electron from the conduction-band bottom, which frees 2.60 eV. The atoms then move, by 13.7 amu^½ Å in mass-weighted distance, and give 1.47 eV to phonons, so the emission peaks at 1.13 eV. Of that relaxation, 0.24 eV is the correction for the cell's size, mostly for the ions' polarisation beyond it. The motion and its forces are only those within the cell. By the forces that set off that motion, the phonons' mean energy is 38 meV, and so the Huang–Rhys factor is 38. That makes the band 0.56 eV wide at half its height in the cold, and 0.70 eV at 300 K. The two states' parabolas cross 0.22 eV up, which is the classical barrier to capture without light. Any error in HSE06's gap passes into these energies. Stiff modes rule the phonons' mean energy, and far softer ones the atoms' motion, so that Huang–Rhys factor can't be trusted. This isn't the light of a transition within Cu's own d or f shells, which wasn't calculated. The electron is taken from its band's edge, though by this method it first traps itself in this crystal, by perhaps 0.16 eV, which would lower the zero-phonon line by as much. In our tests in GaN, this method's emission peaks were 0.15 to 0.9 eV too low.", "Where Cu has a partly filled d or f shell, its levels are less sure, since r²SCAN misplaces such a shell. At a charge of −1, besides the usual starting structures, one of the structures began with this Cu in the void that it takes at a charge of +1, and one in another void that was used for the positive charges. In r²SCAN the best structure at −1 came from such a starting structure. Each new best structure was then relaxed at the charges beside its own too, and gave nothing clearly lower there. At −1, r²SCAN relaxed more than one structure, and the first was kept unless another lay over 0.05 eV lower, both with and without the size correction.", "At a charge of 0 the electron is loosely trapped. In our tests such ones came out up to 1.1 eV deeper than in HSE06, so that charge's energy and levels aren't settled. At a charge of +3, but for the move of the valence-band top to HSE06's, holes are bound hardly more deeply than in the perfect crystal, if at all, and may lie on the host. So that charge isn't counted. That charge may be the lowest in mid-gap, so the energy there isn't settled. Whether a charge more positive than +2 is stable isn't known, since that turns on an energy that this method can't give.", "These numbers aren't settled, and are only for information. The charges that came out stable are +3, +2, +1, 0 and −1. With the Fermi level at the valence-band top, the formation energy came out at −1.33 eV at a charge of +3 and 2.33 eV at 0. A localised carrier's energy is from an orbital of the distorted cell without it, and moves with its band edge from r²SCAN to HSE06. Counted from the valence-band top, the runs put the level (+3/+2) at 0.13 eV, the level (+1/0) at 2.69 eV and the level (0/−1) at 2.99 eV. In mid-gap the formation energy came out at 1.37 eV.", "With the Fermi level less than 0.60 eV above the valence-band top its energy is below zero, so it would form until it had pushed the Fermi level back.", "The remaining notes are on the crystal's structure and ground state.", "The ground state's band edges weren't searched for again with spin–orbit coupling, so its gap with that may be too wide."]}, "run_times": {"this_property": ["Our DFT code, r²SCAN single point, 2 runs (56 atoms): 18 s (8 k-points) and 55 s (40 k-points) on 16 vCPUs (Intel Xeon).", "Our DFT code, HSE06 single point with band energies (56 atoms, 6 k-points, bands at 1 k-point): 5.1 min on 32 vCPUs (Intel Xeon).", "Our DFT code, r²SCAN single point with band energies (56 atoms, 24 k-points, bands at 4 k-points): 36 s on 16 vCPUs (Intel Xeon).", "Our DFT code, r²SCAN DFPT Γ-point phonons, permittivity and Born charges with their ground state (56 atoms, 16 k-points, further k-points of its own for the field's response): 11 min on 16 vCPUs (Intel Xeon).", "pydefect, finite-size charge corrections, 30 runs: 2 to 5 s each on 4 vCPUs, summing to 82 s.", "Our DFT code, r²SCAN single point, 7 runs (1 k-point): from 73 s (113 atoms, charged cell) to 3.2 min (113 atoms, spin-polarised) on 4 vCPUs (Intel Xeon), summing to 14 min.", "Our DFT code, r²SCAN single point with band energies (56 atoms, 24 k-points, bands at 12 k-points): 2.0 min on 4 vCPUs (Intel Xeon).", "Its runs, timed or not, include those on the perfect crystal, and any on an element, but not those behind its hull of competing phases."]}}